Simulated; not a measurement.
{"reaction": "[WO₄]²⁻ + C₆H₆O ⇌ [WO₃(C₆H₅O)(OH)]²⁻", "what": "Exchange of hydroxide, oxide or water for C₆H₆O, to give W(VI) with 1 × phenolate, at a net charge of −2", "ligand": {"name": "phenolate", "as_a_neutral_molecule": "C₆H₆O", "SMILES_without_its_movable_protons,_and_with_its_donors_numbered": "[O-:1]c1ccccc1"}, "about": "An equilibrium in water at 25 °C and infinite dilution, of the sort that decides what wet etches, cleans and polishes dissolve and keep in solution. A complex here has one central atom, and is given in its lowest form found, with whatever number of bound waters that has. Ions and ligands are crossed to fill series, so many of these species would really precipitate, polymerise or react further, or form too slowly to be seen, and none of that is considered.", "series": ["Exchange of hydroxide, oxide or water for C₆H₆O, to give M(VI) with 1 × phenolate, at a net charge of −2", "Exchange of hydroxide, oxide or water for L, with a charge of 0, to give W(VI) with 1 × L, at a net charge of −2", "Exchange of hydroxide, oxide or water for C₆H₆O, to give W(VI) with n × phenolate, at a net charge of −2", "Exchange of hydroxide, oxide or water for C₆H₆O, to give W(VI) with 1 × phenolate, at a net charge of q"], "method": {"solvent": "There are two models of the water, both inside a continuum. The fuller one gives each solute 12 explicit outer waters, beyond any that are bound to its centre. The other has no outer waters. The continuum has no hydrogen bonds, and hydrates small or highly charged ions too weakly, so without outer waters a reaction that neutralises charge is often too favourable by many powers of ten.", "structures": "The learned potential OrbMol-v2, with a cheap continuum and corrections from DFT, searched the number of bound waters, the donors, the protons' places, the shape and the conformation. The lowest forms were then relaxed in B3LYP-D4 by PySCF, in C-PCM water with SMD's radii, with def2-SVP on H to F, def2-TZVP on heavier atoms (less the main groups' f functions), and diffuse functions on N, chalcogens and halogens. They were ranked by their free energy in ωB97M-V, the main method, less 8 kJ/mol for each bound water, which is our estimate of its gain from outer waters. The lowest was given outer waters, as were any close second and any likely form with one or two more bound waters, which may last only among outer ones. The lowest of those was then taken, by that method and the potential's vibrations, or by DFT's own where those were in doubt. It's used in every method. The model with no outer waters uses the form from which that cluster was begun, which needn't be its own lowest. Except under its clusters, a species is described below as it is with no outer waters.", "outer_waters": "The learned potential searched about 250 arrangements of the outer waters on that form, and B3LYP-D4 relaxed the whole of the likeliest cluster in which the solute keeps its protons and ligands. Its vibrations are from one-sided differences of DFT's forces, less the potential's estimate of their anharmonic error. A solute X has the chemical potential of X(H₂O)₁₂, less that of (H₂O)₁₂ at a twelfth of the liquid's concentration. One minimum so stands for the liquid's many arrangements. Bound waters may come off as it relaxes, which leaves more than 12 outer ones, and those further ones are subtracted at water's own chemical potential. The solute's conformation isn't searched again among the waters, so it may keep an inner hydrogen bond that they would really open. A free ligand, or an ion with only water's ligands, usually has the mean of two or three independent searches. Any CCSD(T) value with outer waters is ωB97M-V's, plus what CCSD(T) changes in the reaction without them, in which each proton is for this counted as H₃O⁺ less H₂O. There is none if a species has another form among the waters.", "free_energies": "All methods share the terms for nuclear motion: a rigid rotor with B3LYP-D4's unscaled harmonic vibrations, from differences of its forces, with Grimme's free-rotor entropy for modes under about 100 cm⁻¹. Small imaginary wavenumbers, which waters' nearly free turns often give, count as real. The terms include the spin's multiplicity and the symmetry number, which for a complex and its clusters is that of its donors on the nearest ideal polyhedron, halved if it's chiral and its ligand isn't. A linear complex has the whole molecule's, if that is larger. Other forms, conformers and orbital degeneracy aren't counted. Solutes are at 1 mol/L, and water is the pure liquid.", "stand_ins": "So it searched again, with a closed-shell element standing in for the centre, for the forms and outer waters of [WO₄]²⁻, and for the forms and outer waters of [WO₃(C₆H₅O)(OH)]²⁻. DFT relaxed both results with the real element, and the second was taken if it was clearly lower or a new form.", "energies": "Final energies are single points by PySCF, in the def2-TZVPD basis with density fitting, in SMD's continuum of water at 25 °C, with SMD18's radii for Br and I and at least 2 Å for each metal. Elements past Kr have def2's scalar-relativistic core potentials, and there is no other relativity, no spin–orbit coupling and no counterpoise correction. The second continuum is C-PCM, with 1.2 times the van der Waals radii (1.32 Å for H, and at least 2.4 Å for metals) and no surface tensions. The values in a vacuum are on the same structures. There most ions with two or more negative charges don't bind their last electrons, which only the basis holds in. CCSD(T) is a composite estimate of its basis limit in a vacuum, with ωB97M-V's solvation energy added: Hartree–Fock in quadruple zeta, MP2's correlation extrapolated from triple and quadruple zeta (both by PySCF), and Psi4's DLPNO-CCSD(T) less its local MP2 in triple zeta, with its normal cut-offs, but for a tight one on pairs and looser ones on triples. The bases are jun-cc-pV(n+d)Z for H, B to F and Al to Cl, cc-pwCVnZ for the d block, and aug-cc-pwCVnZ less its highest diffuse shell for the heavier p block, with core potentials from Cu on. The d block's outer cores and the heavier p block's d shells are correlated, and other cores are frozen. On 14 small reactions of ours, the local approximation was 0.014 eV (0.6% of their mean size) from canonical CCSD(T) on average, and at most 0.04 eV (3%), and bound every complex a little too weakly. The local approximation can err more for a metal's oxo ions than for other species. On seven such reactions it was within 0.04 eV of canonical CCSD(T) for four, and off by 1.0, 2.2 and 2.3 powers of ten for the rest, the last being for HMnO₄'s pKa with no outer waters, which it puts at −2.0 against the canonical −4.3 (about 50% off).", "water": "With outer waters, a water molecule's chemical potential is the step from (H₂O)₁₂ to (H₂O)₁₃, by the means of about 16 searches of each. Without them, it's that of one molecule in the continuum, at 55.34 mol/L.", "properties": "Charges, spins and Wiberg's bond orders are of ωB97M-V's orbitals in SMD, in intrinsic atomic orbitals that are built on the free atoms' Hartree–Fock orbitals. The frontier levels are that calculation's too, where the lowest empty one is often a diffuse state, and the dipole is about the centre of mass.", "tests": "Of 464 species that were searched again with twice the starts, 13 came out over 14 kJ/mol lower with outer waters, which is 2.5 powers of ten in a constant, and 13 as much higher. The largest fall was 25 kJ/mol. Of 925 searches of outer waters on ions that had several, 1 ended over 25 kJ/mol above their middle one, or the lower of two. Such a stray is left out, but wouldn't be noticed in a complex with a ligand, which nearly always has only one. In 189 reactions with no outer waters, ωB97M-V/def2-QZVPPD was 2.9 kJ/mol from the main method on average (4.2% of their free energies' mean size). In 189 reactions with no outer waters, ωB97M-V by Psi4 was 0.9 kJ/mol from the main method on average (1.3% of their free energies' mean size).", "runs": "The runs below include those on rival forms, whose warnings needn't apply to the forms that are used."}, "results": [{"model": "with 12 outer waters", "equation": "[WO₄]²⁻ + C₆H₆O ⇌ [WO₃(C₆H₅O)(OH)]²⁻", "known_error": "We found too few measured constants of this sort to check it. As a rough guide, this is the check of our binding constants. Against 553 binding constants that were measured, or follow from measured constants, ωB97M-V's values with 12 outer waters were 2.5 powers of ten off on average (50% of their mean size), with a mean error of +1.8.", "scatter": "Independent searches of one solute's outer waters scatter by about 6 kJ/mol, which here is a standard deviation of about 1.3 in the value.", "log₁₀ K of exchange": {"ωB97M-V": -3.2, "PBE0-D3(BJ)": -5.7, "r²SCAN-D4": -4.3, "CCSD(T)": -3.0}, "agreement": "The 4 methods agree in sign, and span 2.7, or 84% of ωB97M-V's value. They share the structures and the model of the water, whose errors aren't in that spread."}, {"model": "with no outer waters", "equation": "[WO₄]²⁻ + C₆H₆O ⇌ [WO₃(C₆H₅O)(OH)]²⁻", "known_error": "We found too few measured constants of this sort to check it. As a rough guide, this is the check of our binding constants. Against 553 binding constants that were measured, or follow from measured constants, ωB97M-V's values with no outer waters were 9.3 powers of ten off on average (185% of their mean size), with a mean error of +9.3.", "log₁₀ K of exchange": {"ωB97M-V": -5.8, "PBE0-D3(BJ)": -6.2, "r²SCAN-D4": -4.8, "LC-ωPBE-D3(BJ)": -6.1, "CCSD(T)": -5.6}, "agreement": "The 5 methods agree in sign, and span 1.4, or 24% of ωB97M-V's value. They share the structures and the model of the water, whose errors aren't in that spread.", "in_another_continuum": {"ωB97M-V in C-PCM": -3.9}}], "free_energy's_parts_kJ_per_mol": {"ωB97M-V energy in a vacuum": -138.2, "ωB97M-V SMD solvation": 129.7, "B3LYP-D4 nuclear motion, with spin and symmetry": 41.5, "total with no outer waters": 32.9, "ωB97M-V change to the model with outer waters": -14.7, "total with 12 outer waters": 18.2}, "species": [{"species": "[WO₄]²⁻", "spin": "singlet", "coordination_number": 4, "shape": "tetrahedral", "bonds_to_the_centre": [{"donor": "O", "B3LYP-D4_lengths_Å": [1.795, 1.795, 1.795, 1.795], "ωB97M-V_bond_orders": [1.31, 1.31, 1.31, 1.31]}], "ωB97M-V_charges_e": {"W": 1.99, "O, on average": -1.0}, "ωB97M-V_levels_eV": {"highest filled": -9.658, "lowest empty": 1.085}, "ωB97M-V_dipole_D": 0.0, "ωB97M-V_SMD_solvation_energy_kJ_per_mol": -933.3, "CCSD_T1_diagnostic": 0.0237, "B3LYP-D4_zero_point_energy_kJ_per_mol": 28.0, "B3LYP-D4_symmetric_stretch_of_the_bonds_to_the_centre_cm⁻¹": 911, "symmetry_number": 12, "searched": {"relaxations by the learned potential": 528, "constitutions ranked by DFT": 23, "forms that DFT began to relax": 11}, "its_clusters_with_outer_waters": [{"hydrogen_bonds_given_to_the_outer_waters": 0, "hydrogen_bonds_taken_from_them": 8, "ωB97M-V_charge_on_them_e": -0.57, "B3LYP-D4_bonds_to_the_centre_Å": {"O": [1.791, 1.792, 1.795, 1.796]}, "ωB97M-V_chemical_potential_less_that_with_no_outer_waters_kJ_per_mol": -34.4}, {"hydrogen_bonds_given_to_the_outer_waters": 0, "hydrogen_bonds_taken_from_them": 8, "ωB97M-V_charge_on_them_e": -0.56, "B3LYP-D4_bonds_to_the_centre_Å": {"O": [1.782, 1.79, 1.794, 1.812]}, "ωB97M-V_chemical_potential_less_that_with_no_outer_waters_kJ_per_mol": -26.1}, {"hydrogen_bonds_given_to_the_outer_waters": 0, "hydrogen_bonds_taken_from_them": 9, "ωB97M-V_charge_on_them_e": -0.61, "B3LYP-D4_bonds_to_the_centre_Å": {"O": [1.78, 1.789, 1.802, 1.805]}, "ωB97M-V_chemical_potential_less_that_with_no_outer_waters_kJ_per_mol": -30.8}]}, {"species": "C₆H₆O", "spin": "singlet", "most_positive_proton": {"on": "O", "ωB97M-V_charge_e": 0.419, "B3LYP-D4_bond_length_Å": 0.97}, "ωB97M-V_most_negative_donor's_charge_e": -0.57, "ωB97M-V_levels_eV": {"highest filled": -8.625, "lowest empty": 1.173}, "ωB97M-V_dipole_D": 1.96, "ωB97M-V_SMD_solvation_energy_kJ_per_mol": -23.2, "CCSD_T1_diagnostic": 0.0111, "B3LYP-D4_zero_point_energy_kJ_per_mol": 273.9, "symmetry_number": 1, "searched": {"relaxations by the learned potential": 132, "constitutions ranked by DFT": 1, "forms that DFT began to relax": 1}, "its_clusters_with_outer_waters": [{"hydrogen_bonds_given_to_the_outer_waters": 1, "hydrogen_bonds_taken_from_them": 2, "ωB97M-V_charge_on_them_e": 0.02, "ωB97M-V_chemical_potential_less_that_with_no_outer_waters_kJ_per_mol": 15.0}, {"hydrogen_bonds_given_to_the_outer_waters": 1, "hydrogen_bonds_taken_from_them": 2, "ωB97M-V_charge_on_them_e": 0.0, "ωB97M-V_chemical_potential_less_that_with_no_outer_waters_kJ_per_mol": 13.9}, {"hydrogen_bonds_given_to_the_outer_waters": 1, "hydrogen_bonds_taken_from_them": 2, "ωB97M-V_charge_on_them_e": 0.0, "ωB97M-V_chemical_potential_less_that_with_no_outer_waters_kJ_per_mol": 15.1}]}, {"species": "[WO₃(C₆H₅O)(OH)]²⁻", "spin": "singlet", "coordination_number": 5, "shape": "distorted trigonal bipyramidal", "opposite_each_other": ["O and phenolic O of C₆H₅O"], "bonds_to_the_centre": [{"donor": "phenolic O of C₆H₅O", "B3LYP-D4_lengths_Å": [2.19], "ωB97M-V_bond_orders": [0.34]}, {"donor": "O", "B3LYP-D4_lengths_Å": [1.778, 1.778, 1.784], "ωB97M-V_bond_orders": [1.4, 1.4, 1.43]}, {"donor": "OH", "B3LYP-D4_lengths_Å": [2.0], "ωB97M-V_bond_orders": [0.64]}], "ωB97M-V_charges_e": {"W": 2.02, "C₆H₅O": -0.72, "O, on average": -0.91, "OH": -0.55}, "most_positive_proton": {"on": "O", "ωB97M-V_charge_e": 0.382, "B3LYP-D4_bond_length_Å": 0.971}, "ωB97M-V_levels_eV": {"highest filled": -7.831, "lowest empty": 1.056}, "ωB97M-V_dipole_D": 9.15, "ωB97M-V_SMD_solvation_energy_kJ_per_mol": -826.8, "CCSD_T1_diagnostic": 0.0201, "B3LYP-D4_zero_point_energy_kJ_per_mol": 303.7, "symmetry_number": 1, "searched": {"relaxations by the learned potential": 352, "constitutions ranked by DFT": 23, "forms that DFT began to relax": 18}, "other_forms": [{"form": "[WO₂(C₆H₅O)(OH)₃]²⁻", "spin": "singlet", "shape": "octahedral", "donors": {"phenolic O of C₆H₅O": 1, "O": 2, "OH": 3}, "free_energy_above_it_with_no_outer_waters_kJ_per_mol": {"ωB97M-V": 15.7, "PBE0-D3(BJ)": 24.3, "r²SCAN-D4": 17.4, "LC-ωPBE-D3(BJ)": 17.1}}], "B3LYP-D4_harmonic_wavenumbers_cm⁻¹": "28 67 86 117 143 201 210 266 279 294 338 344 426 461 512 531 543 584 631 708 780 784 800 826 835 858 907 909 989 999 1009 1041 1087 1146 1167 1303 1305 1355 1476 1509 1611 1641 3162 3168 3178 3191 3212 3754", "B3LYP-D4_atoms_Å": "W 0.000 0.000 0.000; O 1.568 -0.925 1.216; C 2.880 -1.048 1.035; C 3.636 -1.801 1.968; C 5.014 -1.957 1.823; C 5.692 -1.370 0.746; C 4.959 -0.624 -0.184; C 3.576 -0.462 -0.050; H 3.111 -2.261 2.810; H 5.568 -2.545 2.562; H 6.772 -1.492 0.634; H 5.468 -0.158 -1.032; H 3.023 0.123 -0.786; O -1.614 0.524 -0.550; O -0.889 -0.797 1.605; O 0.894 1.535 0.080; O 0.567 -0.977 -1.373; H -0.205 -1.210 2.156", "forms_compared_with_outer_waters": {"about": "Each is from its own search, and as DFT left it. Their free energies are by ωB97M-V and the learned potential's vibrations, and are unsure by about 10 kJ/mol. ", "forms": [{"form": "[WO₃(C₆H₅O)(OH)]²⁻", "spin": "singlet", "shape": "trigonal bipyramidal", "donors": {"phenolic O of C₆H₅O": 1, "O": 3, "OH": 1}, "free_energy_kJ_per_mol": 0}, {"form": "[WO₂(C₆H₅O)(OH)₃]²⁻", "spin": "singlet", "shape": "octahedral", "donors": {"phenolic O of C₆H₅O": 1, "O": 2, "OH": 3}, "free_energy_kJ_per_mol": 4}]}, "its_clusters_with_outer_waters": [{"hydrogen_bonds_given_to_the_outer_waters": 0, "hydrogen_bonds_taken_from_them": 7, "ωB97M-V_charge_on_them_e": -0.5, "B3LYP-D4_bonds_to_the_centre_Å": {"phenolic O of C₆H₅O": [2.154], "O": [1.767, 1.783, 1.806], "OH": [1.976]}, "ωB97M-V_chemical_potential_less_that_with_no_outer_waters_kJ_per_mol": -30.5}], "the_first_cluster's_B3LYP-D4_atoms_Å": "W 0.000 0.000 0.000; O 1.802 -0.565 1.037; C 3.070 -0.504 0.601; C 4.101 -0.238 1.528; C 5.432 -0.176 1.116; C 5.773 -0.382 -0.229; C 4.757 -0.659 -1.151; C 3.420 -0.720 -0.749; H 3.832 -0.074 2.575; H 6.213 0.038 1.851; H 6.816 -0.335 -0.550; H 5.004 -0.825 -2.203; H 2.637 -0.932 -1.476; O -1.688 0.540 -0.349; O -0.554 -0.283 1.875; O 0.922 1.393 -0.626; O 0.160 -1.387 -1.083; H 0.198 -0.522 2.439; O 2.572 2.187 -2.655; H 3.389 2.385 -2.143; H 1.936 1.880 -1.965; O -2.239 -3.650 0.039; H -2.877 -4.199 0.518; H -2.752 -2.846 -0.227; O 2.705 0.089 -4.345; H 2.795 0.446 -5.241; H 2.721 0.884 -3.746; O -1.937 0.885 -3.133; H -1.873 0.845 -2.152; H -1.146 0.382 -3.437; O -3.607 -1.377 -0.676; H -3.762 -1.349 -1.646; H -2.933 -0.669 -0.523; O -2.738 2.968 0.240; H -2.367 2.074 0.027; H -3.668 2.914 -0.023; O 2.623 2.865 0.937; H 2.862 2.300 1.688; H 1.977 2.323 0.418; O 0.171 -0.826 -3.761; H 0.246 -1.076 -2.809; H 1.071 -0.516 -4.024; O 4.689 2.744 -0.891; H 4.015 2.805 -0.170; H 5.120 1.885 -0.747; O 1.560 -3.089 2.106; H 2.362 -3.192 2.638; H 1.630 -2.178 1.732; O -3.756 -1.095 -3.477; H -3.164 -0.298 -3.415; H -4.568 -0.787 -3.908; O -1.736 -2.557 -4.845; H -0.991 -1.995 -4.536; H -2.520 -2.136 -4.435"}], "run_times": ["a search by a learned potential (OrbMol-v2, with a cheap continuum), with single points by B3LYP-D4 in C-PCM water in PySCF, 3 runs (3 to 14 atoms): 18 to 106 s each on 8 vCPUs (AMD EPYC).", "relaxation of the likeliest forms by B3LYP-D4 in C-PCM water, in PySCF, 6 runs (3 to 13 atoms): 17 to 74 s each on 4 vCPUs (AMD EPYC).", "a search by a learned potential (OrbMol-v2, with a cheap continuum), with single points and forces by B3LYP-D4 in C-PCM water in PySCF, 2 runs (14 to 24 atoms): 142 to 1,132 s each on 8 vCPUs (AMD EPYC, Intel Xeon).", "a search by a learned potential (OrbMol-v2, with a cheap continuum and a closed-shell stand-in for the centre), with single points by B3LYP-D4 in C-PCM water in PySCF (14 atoms): 41 s on 8 vCPUs (AMD EPYC).", "a search by a learned potential (OrbMol-v2, with a cheap continuum and a closed-shell stand-in for the centre), with single points and forces by B3LYP-D4 in C-PCM water in PySCF, 2 runs (14 to 24 atoms): 165 to 690 s each on 8 vCPUs (AMD EPYC).", "vibrations by B3LYP-D4 in C-PCM water, in PySCF, 3 runs (3 to 13 atoms): 5 to 254 s each on 4 vCPUs (AMD EPYC).", "def2-TZVPD single points in PySCF, in four functionals in SMD water, and in ωB97M-V also in C-PCM and a vacuum, 7 runs (3 to 21 atoms): 11 to 1,127 s each on 4 vCPUs (AMD EPYC).", "a search for forms with more bound waters by a learned potential (OrbMol-v2, with a cheap continuum), with single points by B3LYP-D4 in C-PCM water in PySCF, 2 runs (11 to 24 atoms): 37 to 129 s each on 8 vCPUs (AMD EPYC).", "a search of outer waters by a learned potential (OrbMol-v2, with a cheap continuum), 8 runs (41 to 57 atoms): 500 to 1,497 s each on 32 vCPUs (AMD EPYC, Intel Xeon).", "relaxation with outer waters by B3LYP-D4 in C-PCM water, in PySCF, 13 runs (41 to 57 atoms): 419 to 2,630 s each on 16 vCPUs (AMD EPYC, Intel Xeon).", "a search of outer waters by a learned potential (OrbMol-v2, with a cheap continuum), with a closed-shell stand-in for the centre, 5 runs (41 to 57 atoms): 392 to 1,547 s each on 32 vCPUs (AMD EPYC, Intel Xeon).", "vibrations with outer waters by B3LYP-D4 in C-PCM water, in PySCF, 8 runs (41 to 54 atoms): 1,348 to 3,264 s each on 32 vCPUs (AMD EPYC, Intel Xeon).", "def2-TZVPD single points in PySCF, in three functionals in SMD water, 6 runs (41 to 49 atoms): 569 to 793 s each on 16 vCPUs (AMD EPYC, Intel Xeon).", "relaxation of the likeliest forms by B3LYP-D4 in C-PCM water, in PySCF, 2 runs (21 to 24 atoms): 552 to 746 s each on 8 vCPUs (AMD EPYC).", "vibrations by B3LYP-D4 in C-PCM water, in PySCF, 2 runs (18 to 21 atoms): 390 to 804 s each on 16 vCPUs (AMD EPYC, Intel Xeon).", "def2-TZVPD single points in PySCF, in three functionals in SMD water, 2 runs (54 to 57 atoms): 1,123 to 1,219 s each on 32 vCPUs (AMD EPYC)."]}